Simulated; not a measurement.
{"formula": "K2ZrGe2O6", "space_group": "C2/m", "property": "spin–orbit splittings at the band edges", "method": {"name": "r²SCAN with spin–orbit coupling", "program": "dft", "known_error": "In our tests on 11 semiconductors with no atom heavier than tellurium, r²SCAN's split-off energies were typically 5% under the measured ones (in Carrier and Wei, arXiv:cond-mat/0403409), while its gaps are usually too narrow, and its spin splittings have had only one test against measurement (Sakano et al., arXiv:1205.3005)."}, "notes": ["The bands, and so the gap, were made self-consistent with spin–orbit coupling, with no atom moved.", "The crystal has an inversion, which with time reversal keeps every level twofold, so no band's spins are split.", "Coordinates of k are in the reciprocal axes of the conventional cell.", "The remaining notes are on the crystal's structure and ground state.", "The gap in r²SCAN is typically 20 to 30% too narrow, by our tests."], "structure": {"cell": {"a": 9.901, "b": 5.806, "c": 6.822, "beta": 121.72}, "sites": [["K", "4i", 0.209, 0, 0.6863], ["Zr", "2a", 0, 0, 0], ["Ge", "4i", 0.4519, 0, 0.2972], ["O", "4i", 0.2436, 0, 0.1324], ["O", "8j", 0.0283, 0.2521, 0.2401]], "relaxed_in": "r²SCAN", "starting_structure": "a calculated one from the Alexandria database"}, "values": {"r²SCAN_gap_without_the_coupling_eV": 3.88, "r²SCAN_gap_with_the_coupling_eV": 3.88, "valence_top_at": "zone-boundary point k = (0, 0, 0.5)", "conduction_bottom_at": "zone-boundary point k = (1, 0, −0.5)", "valence_spin_splitting_meV": 0, "valence_spin_splitting_coefficient_α_eV_Å": 0, "conduction_spin_splitting_meV": 0, "conduction_spin_splitting_coefficient_α_eV_Å": 0}, "ground_state": {"method": "r²SCAN", "program": "dft", "energy_above_hull_meV_per_atom": 15, "magnetic_order": "none"}, "notes_on_the_results": {"notes": ["Without the coupling, neither edge is a threefold level that lies clear of the other bands, so no split-off energy is given."]}, "run_times": {"this_property": ["r²SCAN+SOC single point with band energies (11 atoms, 60 k-points, with a search for the band edges over many further k-points): 9 s on 16 vCPUs (AMD EPYC)."]}}